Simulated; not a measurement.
{"formula": "Cs5Au4Br", "space_group": "Immm", "property": "spin–orbit splittings at the band edges", "method": {"name": "r²SCAN with spin–orbit coupling", "program": "dft", "known_error": "In our tests on 11 semiconductors with no atom heavier than tellurium, r²SCAN's split-off energies were typically 5% under the measured ones (in Carrier and Wei, arXiv:cond-mat/0403409), while its gaps are usually too narrow, and its spin splittings have had only one test against measurement (Sakano et al., arXiv:1205.3005)."}, "notes": ["The bands, and so the gap, were made self-consistent with spin–orbit coupling, with no atom moved.", "The crystal has an inversion, which with time reversal keeps every level twofold, so no band's spins are split.", "Coordinates of k are in the reciprocal axes of the conventional cell.", "The remaining notes are on the crystal's structure and ground state.", "In an intermetallic compound, boride, carbide or silicide of a transition metal, the gap in r²SCAN can be too wide as well as too narrow."], "values": {"r²SCAN_gap_without_the_coupling_eV": 2.65, "r²SCAN_gap_with_the_coupling_eV": 2.6, "valence_top_at": "near k = (0.5, 0.5, 0.33)", "conduction_bottom_at": "near k = (0, 0.5, 0)", "valence_spin_splitting_meV": 0, "valence_spin_splitting_coefficient_α_eV_Å": 0, "conduction_spin_splitting_meV": 0, "conduction_spin_splitting_coefficient_α_eV_Å": 0}, "structure": {"cell": {"a": 5.145, "b": 7.282, "c": 25.798}, "sites": [["Cs", "2a", 0, 0, 0], ["Cs", "4i", 0, 0, 0.2001], ["Cs", "4i", 0, 0, 0.4001], ["Au", "4j", 0.5, 0, 0.1003], ["Au", "4j", 0.5, 0, 0.2996], ["Br", "2d", 0.5, 0, 0.5]], "relaxed_in": "r²SCAN", "starting_structure": "a calculated one from the Alexandria database"}, "ground_state": {"method": "r²SCAN", "program": "dft", "energy_above_hull_meV_per_atom": 53, "magnetic_order": "none"}, "notes_on_the_results": {"notes": ["Without the coupling, neither edge is a threefold level that lies clear of the other bands, so no split-off energy is given."]}, "run_times": {"this_property": ["r²SCAN+SOC single point with band energies (10 atoms, 25 k-points, with a search for the band edges over many further k-points): 34 s on 16 vCPUs (Intel Xeon)."]}}